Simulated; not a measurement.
{"formula": "Ta4V2Ga3C3", "space_group": "C2/c", "property": "electric field gradients and quadrupole couplings", "method": {"name": "r²SCAN", "program": "dft", "known_error": "In our tests on 74 crystals, 83 quadrupole couplings of various elements lay typically 10% from the measured ones, and within 25% four times in five, though small ones can be far off."}, "notes": ["The gradients are for atoms at rest. Vzz is the tensor's principal value of largest size. A coupling is the size of eQVzz/h, for the isotope's tabulated quadrupole moment Q (Stone, IAEA, INDC(NDS)-0833, 2021). A site's number counts its element's sites in the structure's order.", "Spin–orbit coupling is left out, which can move the gradients at and beside Ta. In our tests it moved some heavy elements' by next to nothing, and Bi's in Bi₂Se₃ by over half."], "caution": "Some of these results are doubtful; see the notes after them.", "structure": {"cell": {"a": 9.181, "b": 5.298, "c": 13.567, "beta": 103.06}, "sites": [["Ta", "8f", 0.1142, 0.0839, 0.0924], ["Ta", "8f", 0.2194, 0.083, 0.4076], ["V", "8f", 0.0551, 0.4171, 0.9166], ["Ga", "4e", 0, 0.8878, 0.25], ["Ga", "8f", 0.1521, 0.4316, 0.25], ["C", "4c", 0.25, 0.25, 0], ["C", "8f", 0.0819, 0.2544, 0.5]], "relaxed_in": "r²SCAN", "starting_structure": "a calculated one from the Open Quantum Materials Database"}, "values": {"sites": {"Ta1": {"Vzz_1e21_V_per_m2": 9.04, "asymmetry": 0.11, "isotope": "181Ta", "quadrupole_coupling_size_MHz": 693, "highest_NQR_line_MHz": 148}, "Ta2": {"Vzz_1e21_V_per_m2": 9.04, "asymmetry": 0.12, "isotope": "181Ta", "quadrupole_coupling_size_MHz": 693, "highest_NQR_line_MHz": 148}, "V": {"Vzz_1e21_V_per_m2": 0.58, "asymmetry": 0.87, "isotope": "51V", "quadrupole_coupling_size_MHz": 0.728, "highest_NQR_line_MHz": 0.143}, "Ga1": {"Vzz_1e21_V_per_m2": -12.5, "asymmetry": 0.16, "Vzz_axis": "at 36° to its shortest bond (to V)", "isotope": "69Ga", "quadrupole_coupling_size_MHz": 51.6, "highest_NQR_line_MHz": 25.9}, "Ga2": {"Vzz_1e21_V_per_m2": -12.6, "asymmetry": 0.17, "Vzz_axis": "at 36° to its shortest bond (to V)", "isotope": "69Ga", "quadrupole_coupling_size_MHz": 52.2, "highest_NQR_line_MHz": 26.2}, "C1": {"Vzz_1e21_V_per_m2": 0.36, "asymmetry": 0.16}, "C2": {"Vzz_1e21_V_per_m2": 0.19, "asymmetry": 0.96}}}, "ground_state": {"method": "r²SCAN", "program": "dft", "energy_above_hull_meV_per_atom": 11, "magnetic_order": "none"}, "notes_on_the_results": {"notes": ["By Löwdin's projections, Ga1's p orbital along the axis of Vzz holds 1.02 electrons, and the two across it 0.68 each on average; Ga2's p orbital along the axis of Vzz holds 1.01 electrons, and the two across it 0.68 each on average. These counts move charge from anions to cations, so they compare only between sites with like neighbours, and to about 0.03 electron. In our tests such counts followed large changes of a gradient, but not always those of about 10%.", "At Ta1, Ta2, V, C1 and C2, a coarser mesh of k-points may change the gradient by up to a quarter, or by 0.04 × 10²¹ V/m² where it is small.", "Where the asymmetry is near 1, Vzz's sign and axis say little."]}, "run_times": {"this_property": ["r²SCAN single point with electric field gradients, 2 runs (24 atoms): 33 s (288 k-points) and 63 s (576 k-points) on 16 vCPUs (Intel Xeon).", "r²SCAN single point (24 atoms, 288 k-points): 22 s on 16 vCPUs (AMD EPYC).", "Together these used 31 vCPU-minutes."]}}